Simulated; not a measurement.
{"formula": "YNiSb", "space_group": "F-43m", "property": "the band gap in LAK, TASK, mTASK or HLE17, semilocal stand-ins for a hybrid", "method": {"name": "a meta-GGA made for gaps, starting from the crystal as relaxed in r²SCAN", "program": "VASP 6.6.1", "settings": {"functional": "HLE17"}, "run_in": "HLE17", "in_general": "Each meta-GGA is self-consistent on the ground state's structure and magnetic order, without spin–orbit coupling. In our tests against measured gaps, mean errors for s–p semiconductors and wide-gap insulators were: TASK +0.1 and −0.5 eV, mTASK +0.4 and +0.5, LAK −0.2 and −2.4, HLE17 −0.3 and −1.7, and r²SCAN −0.6 and −2.5. All were low for oxides with empty d shells, and TASK averaged −0.7 in oxides and fluorides. VASP gives the levels, and our own scripts find the band edges. Any check in GPAW calls Libxc through a wrapper of our own for LAK and HLE17, and makes some of its PAW files afresh.", "caveats": ["HLE17's authors scaled its exchange and correlation empirically, partly to match semiconductors' measured band gaps, and this crystal may have been among those used."]}, "values": {"band_gap_in_HLE17_in_eV": 0.2, "excess_of_the_least_direct_gap_over_the_band_gap_in_HLE17_in_eV": 0.85}, "structure": {"cell": {"a": 6.33}, "sites": [["Y", "4a", 0, 0, 0], ["Ni", "4c", 0.25, 0.25, 0.25], ["Sb", "4b", 0.5, 0.5, 0.5]], "relaxed_in": "r²SCAN", "starting_structure": "a measured one from the Crystallography Open Database"}, "notes_on_the_results": {"notes": ["Band gap in HLE17, by VASP, on the structure that r²SCAN gave: 0.20 eV, indirect, from Γ to X. The least direct gap is 1.04 eV, at a point near k = (0.11, 0.03, 0). Here k is in the reciprocal axes of the conventional cell.", "Band gap in r²SCAN itself, by our DFT code in the ground state: 0.40 eV, indirect, from Γ to X."]}, "run_times": {"this_calculation": ["VASP, HLE17 ground state and band-edge search (3 atoms, 7×7×7 k-mesh): 2.6 min on 16 vCPUs (AMD EPYC)."]}}